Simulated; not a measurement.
{"formula": "Bi14Te13S8", "space_group": "R-3", "property": "effective masses", "method": {"name": "r²SCAN+rVV10 without spin–orbit coupling or phonons, as the bare bands' conductivity masses, averaged over each edge's carriers at 300 K", "program": "The DFT code and BoltzTraP2 26.3.1", "known_error": "In our tests on two lead chalcogenides, of whose gaps spin–orbit coupling takes much, masses without it were about four times the measured ones or more."}, "notes": ["A carrier's mass is the harmonic mean over directions.", "The distance to the next band is the least at one k-point, among the states within 0.1 eV of the edge.", "The remaining notes are on the crystal's structure and ground state.", "The ground state's band edges weren't searched for again with spin–orbit coupling, so its gap with that may be too wide. The ground state's two gaps alone don't show whether spin–orbit coupling has inverted the bands.", "Without spin–orbit coupling, the gap in r²SCAN+rVV10 of a compound of Pb, Bi or Po can be far wider than the real one, as it is in PbTe and Bi₂Te₃.", "With spin–orbit coupling a gap in r²SCAN+rVV10 is usually too narrow, unless the bands are inverted, so it needn't be nearer the real one than the gap without."], "caution": "Some of these results are doubtful; see the notes after them.", "structure": {"cell": {"a": 11.206, "c": 30.682}, "sites": [["Bi", "6c", 0, 0, 0.3923], ["Bi", "18f", 0.0432, 0.2295, 0.2772], ["Bi", "18f", 0.052, 0.2475, 0.0613], ["Te", "3a", 0, 0, 0], ["Te", "18f", 0.0518, 0.2408, 0.8833], ["Te", "18f", 0.0618, 0.2426, 0.4509], ["S", "6c", 0, 0, 0.2323], ["S", "18f", 0.0419, 0.237, 0.666]], "relaxed_in": "r²SCAN+rVV10", "starting_structure": "a calculated one from the Materials Project"}, "values": {"electron_mass_mₑ": 0.16, "electron_masses_by_direction_mₑ": {"in the ab plane": 0.12, "along c": 0.36}, "electron_density_of_states_mass_mₑ": 0.16, "effective_density_of_conduction_states_at_300_K_per_cm3": 1.6e+18, "conduction_bottom_at": "Γ", "distance_to_the_next_conduction_band_eV": 0.68, "hole_mass_mₑ": 0.38, "hole_masses_by_direction_mₑ": {"in the ab plane": 0.36, "along c": 0.41}, "hole_density_of_states_mass_mₑ": 0.35, "effective_density_of_valence_states_at_300_K_per_cm3": 5.2e+18, "valence_top_at": "Γ", "distance_to_the_next_valence_band_eV": 0.36}, "ground_state": {"method": "r²SCAN+rVV10", "program": "dft", "energy_above_hull_meV_per_atom": 17, "magnetic_order": "none"}, "notes_on_the_results": {"notes": ["Spin–orbit coupling, which is left out, takes much of r²SCAN's gap, so the real masses may be far from these, and even several times lighter."]}, "run_times": {"this_property": ["r²SCAN+rVV10 single point with band energies, 6 runs (35 atoms, 25 k-points): from 28 s (bands at 14 k-points) to 3.2 min (bands at 320 k-points) on 16 vCPUs (AMD EPYC), summing to 13 min.", "BoltzTraP2, band interpolation and Boltzmann transport (35 atoms, 5 bands, 444 irreducible k-points): 7 s on 4 vCPUs (Intel Xeon).", "Together these used 3.5 vCPU-hours."]}}